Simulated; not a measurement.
{"formula": "SnMoF5", "space_group": "C2/c", "property": "altermagnetism and spin splitting", "method": {"name": "r²SCAN+U (U = 2.7 eV on Mo)", "program": "dft", "known_error": "Its classing of a given order agreed with a second analysis for all 137 antiferromagnets in our tests, and r²SCAN overstated the largest splitting by 40% in the one metal that we set against photoemission (Yang et al., arXiv:2405.12575)."}, "notes": ["These values belong to the calculated collinear order, which may well not be the real one, and another order would have others.", "In the calculated order, spins are opposed in all of the Mo–Mo pairs at 3.86 Å and in none at 5.28 Å. The real crystal's pattern can be another.", "A mean splitting is over a k-mesh with points where symmetry allows no splitting, which in our tests made it typically 5% too low, and can hide most of a small one.", "The remaining notes are on the crystal's structure and ground state.", "The gap in r²SCAN+U may be too narrow, but a U on Mo or W can also open a gap in a crystal that is really a metal.", "r²SCAN+U can choose the wrong magnetic order, or give one to a crystal that really has none."], "caution": "Some of these results are doubtful; see the notes after them.", "structure": {"cell": {"a": 7.388, "b": 7.553, "c": 7.712, "beta": 98.44}, "sites": [["Sn", "4e", 0, 0.5402, 0.25], ["Mo", "4a", 0, 0, 0], ["F", "4e", 0, 0.1028, 0.25], ["F", "8f", 0.0974, 0.2369, 0.6168], ["F", "8f", 0.2702, 0.0703, 0.0103]], "relaxed_in": "r²SCAN+U (U = 2.7 eV on Mo)", "starting_structure": "a calculated one from the Alexandria database"}, "values": {"is_altermagnet": true, "largest_spin_moment_within_a_sphere_μB": 1.75, "wave_type": "d", "mean_splitting_in_the_top_1_eV_of_filled_states_eV": 0.05, "mean_splitting_in_the_bottom_1_eV_of_empty_states_eV": 0.047, "largest_splitting_in_those_filled_states_eV": 0.254, "is_clearly_below_other_sorts_of_order": false, "best_other_order_less_best_altermagnet_meV_per_magnetic_atom": -0.2}, "ground_state": {"method": "r²SCAN+U", "program": "dft", "energy_above_hull_meV_per_atom": 23, "magnetic_order": "antiferromagnetic"}, "notes_on_the_results": {"notes": ["It is an altermagnet, of d-wave type. No translation or inversion takes one spin's atoms to the other's, but a twofold rotation does. So the two spins' bands are split, with a sign that changes across two surfaces through Γ. Of the orders that were searched, the best that isn't an altermagnet lies within 0.5 meV per Mo of it, which is too close to rank. That compares the best order of each sort on the structure and k-points of the search's rougher runs, and so leaves out what each gains by relaxing. An order that alternates from cell to cell is no altermagnet. For each of the 5 distinct ways to double the cell, the one that is most like this order was also run, with no atom moved from this order's own relaxed structure. The lowest of those, which alternates across the (010) planes, lies within 0.5 meV per Mo of it, which is too close to rank. The energy that is given for the best other order counts the lowest of the doubled cells too.", "The splittings leave out spin–orbit coupling, and are between each band and the same band of the other spin at its k-point. The largest splitting found in the top 1 eV of the filled states is 0.25 eV, between −1.21 and −0.95 eV from the valence top, at a point near k = (0.36, 0.33, 0.02). Bands are paired in order of energy, which understates a splitting where they cross. Here k is in the reciprocal axes of the conventional cell.", "The remaining notes are on the crystal's structure and ground state.", "The crystal's relaxation moved far from the starting structure."]}, "run_times": {"this_property": ["r²SCAN+U single point, 6 runs (spin-polarised): from 11 s (14 atoms, 128 k-points) to 36 s (28 atoms, 64 k-points) on 16 vCPUs (AMD EPYC), summing to 2.0 min."]}}